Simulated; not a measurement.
{"formula": "Li2SnO3", "space_group": "C2/c", "property": "band gap", "method": {"name": "HSE06, without phonons or spin–orbit coupling, but for the values that name the coupling", "program": "dft"}, "notes": ["The change that spin–orbit coupling makes to the gap is from HSE06 made self-consistent with it.", "Coordinates of k are in the reciprocal axes of the conventional cell."], "values": {"band_gap_eV": 5.1, "gap_type": "indirect", "valence_top_at": "zone-boundary point k = (0, 1, 0)", "conduction_bottom_at": "Γ", "least_direct_gap_eV": 5.23, "least_direct_gap_at": "Γ", "band_gap_with_spin_orbit_eV": 5.1, "least_direct_gap_with_spin_orbit_eV": 5.23}, "structure": {"cell": {"a": 5.287, "b": 9.182, "c": 9.984, "beta": 100.33}, "sites": [["Li", "4c", 0.25, 0.25, 0], ["Li", "4e", 0, 0.5852, 0.25], ["Li", "8f", 0.2354, 0.4222, 0.4991], ["Sn", "4e", 0, 0.2497, 0.25], ["Sn", "4e", 0, 0.9172, 0.25], ["O", "8f", 0.1108, 0.0832, 0.1331], ["O", "8f", 0.1346, 0.4076, 0.1305], ["O", "8f", 0.1362, 0.2404, 0.6331]], "relaxed_in": "r²SCAN", "starting_structure": "a calculated one from the Materials Project"}, "ground_state": {"method": "r²SCAN", "program": "dft", "energy_above_hull_meV_per_atom": 0, "band_gap_eV": 4.12, "band_gap_with_spin_orbit_eV": 4.12, "magnetic_order": "none"}, "notes_on_the_results": {"on_the_method": {"known_error": "In our tests on crystals other than halides to which it gave 4 to 6 eV, HSE06 missed 14 measured band gaps by 0.4 eV on average, nearly always too narrow, and 28 edges of absorption by as much, either way."}}, "run_times": {"this_property": ["HSE06 single point with band energies (24 atoms, 24 k-points, bands at 4 k-points): 23 s on 16 vCPUs (AMD EPYC).", "HSE06 single point (24 atoms, 24 k-points): 14 s on 16 vCPUs (AMD EPYC).", "HSE06+SOC single point (24 atoms, 24 k-points): 1.8 min on 16 vCPUs (AMD EPYC).", "Together these used 38 vCPU-minutes."]}}